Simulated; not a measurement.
{"formula": "YPt4ZnAl2", "space_group": "R-3m", "property": "plasma frequency and Fermi velocity", "method": {"name": "r²SCAN", "program": "The DFT code and BoltzTraP2 26.3.1", "known_error": "In our tests on 28 metals, its plasma frequencies missed the measured ones by 13% in the median and were mostly too high, most of all in the magnets Fe and FeSn, at 1.7 and 2.6 times the measured."}, "notes": ["BoltzTraP2 interpolated the bands from 169 irreducible k-points. The sums over the Fermi surface are at 300 K, without spin–orbit coupling. The plasma frequency is Drude's, unscreened. All electrons are taken to have one mean free path λ, which isn't calculated. Correlations that make electrons heavier are left out."], "structure": {"cell": {"a": 4.243, "c": 25.79}, "sites": [["Y", "3a", 0, 0, 0], ["Pt", "6c", 0, 0, 0.1333], ["Pt", "6c", 0, 0, 0.4022], ["Zn", "3b", 0, 0, 0.5], ["Al", "6c", 0, 0, 0.2404]], "relaxed_in": "r²SCAN", "starting_structure": "a calculated one from the Alexandria database"}, "values": {"plasma_frequency_eV": 5.26, "rms_fermi_velocity_1e5_m_per_s": 7.67, "resistivity_times_mean_free_path_1e-16_ohm_m2": 14.1, "lowest_plasma_frequency_eV": 3.5, "highest_plasma_frequency_eV": 5.95, "resistivity_times_mean_free_path_along_best_axis_1e-16_ohm_m2": 10.9, "resistivity_times_mean_free_path_along_worst_axis_1e-16_ohm_m2": 34.3}, "ground_state": {"method": "r²SCAN", "program": "dft", "energy_above_hull_meV_per_atom": 67, "magnetic_order": "none"}, "notes_on_the_results": {"notes": ["The plasma frequency is 5.95 eV in the ab plane and 3.50 along c, with a root mean square of 5.26. On their own k-mesh, these sums have 0.30 states per eV and atom at the Fermi level.", "The resistivity times λ is 10.9 × 10⁻¹⁶ Ω m² in the ab plane and 34.3 along c, with a harmonic mean of 14.1."]}, "run_times": {"this_property": ["r²SCAN single point with band energies (8 atoms, 392 k-points, bands at 66 k-points): 11 s on 4 vCPUs (AMD EPYC).", "r²SCAN single point with band energies, 2 runs (8 atoms, 392 k-points): 8 s (bands at 169 k-points) and 12 s (bands at 320 k-points) on 16 vCPUs (AMD EPYC).", "BoltzTraP2, band interpolation and Boltzmann transport, 2 runs (8 atoms, 4 bands): 12 s (66 irreducible k-points) and 15 s (169 irreducible k-points) on 4 vCPUs (AMD EPYC).", "Together these used 7.9 vCPU-minutes."]}}